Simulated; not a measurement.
{"material": "amorphous SiO₂/largely crystalline HfO₂ with an oxide layer of 75% Zr and 25% Ta", "family": "dipole layers between amorphous silica and largely crystalline hafnia", "design": {"dopant": "Zr", "codopant": "Ta", "share": 25}, "added_cations_1e14_per_cm2": {"Ta": 1.81, "Zr": 5.44}, "method": "Learned potentials made this structure. NEP89 quenched the two films, and PET-MAD relaxed them, and then, with every mass set to 25 u, melted the middle of the stack at 5000 K, held it at 3200 K for 4.5 ps, cooled it to 1400 K in 9 ps and then to 100 K, and relaxed it. r²SCAN at 500 eV (PAW, Γ point, dipole correction) then relaxed it for up to 12 steps, towards 0.12 eV/Å. Atoms tagged 0 stayed where the potentials put them, and those tagged 2 moved as one body. The undoped stacks' and crystalline oxides' values were calculated beforehand in the DFT code, with the same PAW files. A threshold shift is the vacuum step of a blank, which is the same stack with a layer of HfO₂, less this stack's.", "check_against_measurements": "This method missed its check: for six elements, differences between mean shifts were 0.32 V off, where 0.25 was allowed and predicting no change gives 0.44. That supports a large change's direction, and not its size. The other quantities are unchecked. No measured shift was compared for Zr.", "limits": "There is no silicon channel, gate metal or fixed charge, and the layer was put at the interface by hand. The potentials have no explicit long-range electrostatics. PET-MAD's energies favour large dipoles more than r²SCAN's do, so it probably exaggerates differences between layers. The slab's free faces can set its gap. The melt's height is fixed by an assumed volume for each oxide, which the added thickness mostly repeats.", "note": "This is one small glass. Its step scatters from glass to glass by 0.6 to 1.2 V, depending on the layer, so only the mean of many is a prediction. A state's shares are as the DFT code divides it among the atoms, and another division would give other shares.", "zero_of_the_shifts": "The blank only adds HfO₂ to HfO₂, which should shift nothing, yet its vacuum step lies 0.26 ± 0.05 V from that of the stack with no layer, for an unknown cause. So the zero of these shifts is unsure by about that much, and those from the blank were mostly more negative than the measured ones. This layer's mean shift is negative from the blank and positive from the stack with no layer, so the calculation doesn't show which way it moves a threshold.", "threshold_shift_of_all_cells_V": {"mean": -0.126, "standard_error": 0.059, "cells": 127, "mean_from_the_stack_with_no_layer": 0.139}, "r2SCAN": {"vacuum_step_hafnia_less_silica_eV": 0.986, "slab_gap_eV": 2.296, "highest_filled_state_shares": {"O": 0.95, "Si": 0.0, "Hf": 0.04, "Ta": 0.0, "Zr": 0.01}, "lowest_empty_state_shares": {"O": 0.57, "Si": 0.42, "Hf": 0.0, "Ta": 0.0, "Zr": 0.0}, "threshold_shift_V": -2.012, "largest_force_left_eV_per_angstrom": 0.081, "dopants": {"Ta": {"effective_coordination_number": 4.54, "oxygen_bond_angstrom": 1.898, "share_of_its_oxygens_on_Si": 0.5, "share_of_its_oxygens_on_Hf": 0.2}, "Zr": {"effective_coordination_number": 5.47, "oxygen_bond_angstrom": 2.074, "share_of_its_oxygens_on_Si": 0.23, "share_of_its_oxygens_on_Hf": 0.45}}, "Si_O_Si_bridges": 41, "oxygens_on_one_Si": 13, "O_O_bonds": 0}, "structure_from_the_learned_potentials": {"cell_angstrom": [10.5, 10.5, 29.0], "elements": "O Si O Si O O O O O O Si O Si O O O O Si O Si O O O Si O O Si O O O O Si Si Si O O Si O Si O O O O O O O Si Si Si O Si O Si Si O Si O O O O Si O Si Si O O O O O O Si O O Hf O O O O O O O Hf O O Hf O O Hf Hf Hf Hf O O O O O Hf O O O O O Hf O Hf Hf Hf O Hf O Hf Hf O O O Hf O Hf Hf O O O O Hf O O O O O O Hf O O Hf O O Hf O O Hf Hf O O O O O O Ta Zr O O Ta O O O Zr O O Zr O O Zr Zr O O O O O Zr", "tags": "1000110001011011010110111001100111110001110011100010011110000100000001001121121222111222111222112121122121211221121121122122122221122211211222111111111111111111111111111", "positions_angstrom": [[1.319, 2.589, 10.399], [8.499, 0.38, 6.243], [6.005, 5.307, 7.835], [9.253, 5.872, 6.778], [7.315, 1.958, 11.862], [6.898, 3.686, 9.848], [2.183, 1.842, 8.024], [8.112, 10.235, 7.686], [0.698, 2.908, 6.104], [6.75, 8.628, 8.702], [9.8, 2.844, 6.951], [9.235, 8.706, 9.782], [0.984, 1.65, 9.148], [5.594, 0.103, 7.217], [5.332, 3.824, 11.922], [8.203, 9.989, 11.764], [1.512, 9.627, 7.692], [4.731, 6.808, 13.035], [10.091, 1.973, 8.287], [8.288, 8.177, 8.667], [4.39, 4.297, 9.549], [7.318, 10.379, 5.231], [6.839, 0.72, 9.691], [4.185, 4.715, 11.122], [4.868, 10.47, 16.77], [7.854, 5.862, 5.946], [1.434, 7.113, 5.929], [9.494, 2.84, 14.413], [2.375, 8.514, 9.708], [1.994, 0.681, 5.663], [9.397, 4.352, 7.317], [9.221, 8.734, 11.435], [9.395, 3.959, 13.275], [1.535, 3.335, 11.823], [8.671, 7.36, 12.01], [4.599, 8.393, 13.148], [5.011, 2.874, 6.028], [5.503, 6.865, 5.728], [4.252, 7.87, 5.736], [4.405, 6.265, 11.508], [0.335, 8.977, 11.71], [0.781, 0.196, 9.814], [9.069, 6.907, 8.042], [4.816, 9.271, 5.02], [5.501, 0.045, 11.676], [2.654, 4.446, 11.504], [6.87, 3.468, 11.505], [2.5, 8.381, 8.084], [2.096, 2.129, 6.419], [8.59, 2.023, 6.221], [1.566, 9.593, 10.715], [5.71, 4.23, 5.447], [5.738, 3.947, 8.712], [6.374, 5.058, 16.36], [6.327, 6.501, 13.149], [6.969, 0.483, 11.341], [0.063, 3.892, 12.168], [1.685, 7.072, 7.548], [0.053, 6.23, 5.81], [9.991, 10.393, 5.937], [1.025, 9.971, 6.162], [3.82, 6.15, 14.17], [6.66, 10.376, 8.399], [6.28, 5.552, 6.234], [3.852, 8.416, 7.203], [5.303, 1.534, 5.146], [3.381, 3.003, 5.994], [5.571, 2.79, 7.573], [1.128, 8.597, 5.334], [2.111, 2.598, 13.146], [5.718, 0.02, 5.594], [2.946, 6.941, 5.243], [7.794, 8.848, 16.839], [8.26, 9.306, 18.694], [6.365, 9.215, 22.16], [7.839, 1.159, 16.302], [3.537, 8.274, 16.739], [6.363, 3.968, 22.162], [10.237, 2.749, 17.815], [8.116, 3.642, 23.972], [8.115, 8.894, 23.973], [4.613, 5.083, 22.455], [7.811, 7.525, 19.491], [1.101, 0.206, 20.304], [9.738, 1.636, 19.792], [9.864, 9.216, 22.157], [1.122, 1.2, 23.92], [8.114, 10.331, 22.447], [2.989, 6.378, 16.002], [2.81, 1.579, 19.881], [6.356, 1.4, 19.789], [9.867, 1.242, 21.966], [4.616, 1.2, 23.919], [2.862, 3.97, 22.162], [4.389, 0.026, 20.278], [9.789, 0.237, 18.234], [4.616, 10.33, 22.448], [2.765, 0.246, 18.226], [1.112, 3.64, 23.98], [6.584, 3.614, 15.659], [8.893, 8.19, 14.4], [6.364, 6.493, 21.97], [2.864, 7.746, 23.552], [10.054, 5.452, 18.208], [2.864, 2.493, 23.547], [4.576, 3.71, 18.17], [9.865, 2.496, 23.548], [1.157, 5.538, 20.274], [1.047, 9.539, 18.643], [1.11, 8.893, 23.974], [1.114, 5.081, 22.454], [9.654, 6.422, 19.804], [6.379, 10.083, 18.806], [2.867, 1.246, 21.96], [8.264, 0.054, 20.373], [3.051, 6.544, 19.795], [4.61, 3.64, 23.976], [6.428, 6.11, 19.736], [4.481, 9.351, 18.546], [9.868, 3.965, 22.161], [8.107, 1.203, 23.917], [2.538, 8.38, 19.364], [1.12, 6.453, 23.924], [1.113, 10.332, 22.447], [8.132, 5.204, 20.408], [2.869, 6.496, 21.968], [2.863, 9.221, 22.165], [9.864, 6.492, 21.97], [8.116, 6.452, 23.925], [7.275, 6.154, 15.564], [1.029, 4.17, 18.558], [6.363, 1.243, 21.961], [4.616, 8.89, 23.973], [6.365, 7.744, 23.552], [2.738, 3.0, 18.377], [7.998, 2.505, 19.766], [9.865, 7.748, 23.549], [4.591, 5.168, 20.182], [4.957, 7.514, 19.276], [6.362, 2.495, 23.545], [8.116, 5.082, 22.452], [4.615, 6.45, 23.929], [2.317, 9.524, 14.274], [4.631, 2.577, 19.999], [3.875, 1.127, 14.577], [1.205, 7.037, 15.34], [2.653, 10.278, 11.637], [8.071, 6.597, 13.839], [5.793, 1.676, 15.855], [2.606, 5.629, 18.06], [9.492, 5.402, 14.008], [2.571, 2.789, 15.04], [1.484, 1.542, 15.876], [1.081, 9.41, 16.626], [6.587, 5.009, 18.038], [7.869, 9.885, 15.218], [6.27, 0.206, 14.379], [4.082, 2.875, 16.23], [0.555, 8.751, 14.808], [4.764, 5.344, 16.567], [5.863, 2.209, 17.914], [4.079, 10.236, 13.026], [2.967, 10.268, 16.088], [1.994, 4.416, 15.632], [10.136, 8.265, 19.165], [9.798, 0.014, 15.001], [7.979, 4.259, 12.413], [0.959, 2.783, 20.106], [9.749, 1.771, 16.112]]}, "structure_after_r2SCAN": {"cell_angstrom": [10.5, 10.5, 29.0], "elements": "O Si O Si O O O O O O Si O Si O O O O Si O Si O O O Si O O Si O O O O Si Si Si O O Si O Si O O O O O O O Si Si Si O Si O Si Si O Si O O O O Si O Si Si O O O O O O Si O O Hf O O O O O O O Hf O O Hf O O Hf Hf Hf Hf O O O O O Hf O O O O O Hf O Hf Hf Hf O Hf O Hf Hf O O O Hf O Hf Hf O O O O Hf O O O O O O Hf O O Hf O O Hf O O Hf Hf O O O O O O Ta Zr O O Ta O O O Zr O O Zr O O Zr Zr O O O O O Zr", "tags": "1000110001011011010110111001100111110001110011100010011110000100000001001121121222111222111222112121122121211221121121122122122221122211211222111111111111111111111111111", "positions_angstrom": [[1.297, 2.684, 10.318], [8.499, 0.38, 6.243], [6.005, 5.307, 7.835], [9.253, 5.872, 6.778], [7.201, 1.997, 11.846], [6.886, 3.718, 9.836], [2.183, 1.842, 8.024], [8.112, 10.235, 7.686], [0.698, 2.908, 6.104], [6.786, 8.656, 8.762], [9.8, 2.844, 6.951], [9.345, 8.804, 9.692], [0.981, 1.676, 9.14], [5.594, 0.103, 7.217], [5.257, 3.888, 11.871], [8.281, 10.102, 11.666], [1.512, 9.627, 7.692], [4.699, 6.911, 12.86], [10.091, 1.973, 8.287], [8.328, 8.198, 8.686], [4.36, 4.283, 9.486], [7.318, 10.379, 5.231], [6.913, 0.83, 9.602], [4.146, 4.795, 11.031], [4.737, 10.668, 16.527], [7.854, 5.862, 5.946], [1.434, 7.113, 5.929], [9.493, 2.972, 14.224], [2.378, 8.533, 9.7], [1.994, 0.681, 5.663], [9.397, 4.352, 7.317], [9.277, 8.82, 11.35], [9.37, 4.112, 13.129], [1.468, 3.52, 11.689], [8.682, 7.425, 11.804], [4.427, 8.475, 12.999], [5.011, 2.874, 6.028], [5.503, 6.865, 5.728], [4.252, 7.87, 5.736], [4.454, 6.345, 11.319], [0.39, 9.068, 11.712], [0.776, 0.228, 9.792], [9.069, 6.907, 8.042], [4.816, 9.271, 5.02], [5.548, -0.086, 11.428], [2.586, 4.628, 11.344], [6.802, 3.516, 11.488], [2.5, 8.381, 8.084], [2.096, 2.129, 6.419], [8.59, 2.023, 6.221], [1.63, 9.678, 10.694], [5.71, 4.23, 5.447], [5.738, 3.947, 8.712], [6.272, 5.22, 16.16], [6.314, 6.73, 12.988], [6.98, 0.522, 11.247], [-0.015, 4.082, 11.96], [1.685, 7.072, 7.548], [0.053, 6.23, 5.81], [9.991, 10.393, 5.937], [1.025, 9.971, 6.162], [3.802, 6.154, 13.941], [6.66, 10.376, 8.399], [6.28, 5.552, 6.234], [3.852, 8.416, 7.203], [5.303, 1.534, 5.146], [3.381, 3.003, 5.994], [5.571, 2.79, 7.573], [1.128, 8.597, 5.334], [2.031, 2.784, 12.994], [5.718, 0.02, 5.594], [2.946, 6.941, 5.243], [7.633, 9.057, 16.5], [8.109, 9.465, 18.37], [6.19, 9.363, 21.868], [7.714, 1.337, 15.941], [3.432, 8.458, 16.486], [6.188, 4.116, 21.869], [10.084, 2.93, 17.57], [7.94, 3.79, 23.68], [7.94, 9.042, 23.681], [4.438, 5.231, 22.162], [7.645, 7.67, 19.106], [0.917, 0.37, 19.997], [9.594, 1.796, 19.519], [9.689, 9.365, 21.864], [0.946, 1.348, 23.627], [7.938, 10.479, 22.154], [2.908, 6.558, 15.759], [2.639, 1.748, 19.611], [6.228, 1.516, 19.528], [9.692, 1.39, 21.673], [4.44, 1.348, 23.627], [2.686, 4.118, 21.87], [4.226, 0.177, 19.999], [9.641, 0.422, 17.878], [4.44, 10.478, 22.155], [2.608, 0.429, 17.955], [0.937, 3.788, 23.688], [6.45, 3.803, 15.403], [8.851, 8.352, 14.168], [6.189, 6.641, 21.678], [2.688, 7.894, 23.259], [9.914, 5.642, 17.907], [2.688, 2.641, 23.254], [4.49, 3.881, 18.02], [9.689, 2.644, 23.255], [0.992, 5.697, 19.98], [0.89, 9.699, 18.34], [0.935, 9.041, 23.682], [0.939, 5.229, 22.162], [9.494, 6.594, 19.502], [6.227, 10.2, 18.542], [2.692, 1.394, 21.667], [8.119, 0.194, 20.056], [2.885, 6.722, 19.516], [4.435, 3.788, 23.683], [6.275, 6.292, 19.484], [4.326, 9.498, 18.289], [9.692, 4.113, 21.868], [7.932, 1.351, 23.625], [2.368, 8.553, 19.079], [0.945, 6.601, 23.631], [0.938, 10.481, 22.154], [7.973, 5.389, 20.122], [2.694, 6.644, 21.675], [2.688, 9.369, 21.872], [9.689, 6.64, 21.678], [7.941, 6.6, 23.633], [7.252, 6.295, 15.411], [0.885, 4.355, 18.284], [6.187, 1.391, 21.669], [4.44, 9.038, 23.681], [6.19, 7.892, 23.259], [2.615, 3.216, 18.157], [7.852, 2.653, 19.527], [9.689, 7.896, 23.257], [4.423, 5.303, 19.857], [4.778, 7.671, 19.035], [6.187, 2.643, 23.252], [7.941, 5.23, 22.16], [4.439, 6.598, 23.637], [2.289, 9.801, 14.012], [4.498, 2.704, 19.753], [3.818, 1.372, 14.388], [1.224, 7.248, 14.901], [2.759, 10.464, 11.453], [8.046, 6.738, 13.714], [5.662, 1.872, 15.643], [2.435, 5.857, 17.769], [9.478, 5.552, 13.854], [2.487, 3.003, 14.878], [1.397, 1.74, 15.681], [0.979, 9.563, 16.321], [6.468, 5.11, 17.826], [7.771, 10.068, 14.887], [6.102, 0.31, 14.05], [3.994, 3.112, 16.05], [0.531, 8.961, 14.45], [4.688, 5.598, 16.357], [5.771, 2.368, 17.675], [4.176, 10.378, 12.916], [2.85, 10.48, 15.858], [1.861, 4.615, 15.452], [9.969, 8.448, 18.871], [9.715, 0.175, 14.701], [7.91, 4.349, 12.331], [0.802, 2.953, 19.839], [9.673, 1.868, 15.924]]}, "run_times": ["melt and quench of 2 cells with the learned potential PET-MAD, 64 runs (169 atoms): 3,575 to 5,745 s each on 4 vCPUs (AMD EPYC).", "r²SCAN relaxation, 128 runs (169 atoms): 101 to 1,097 s each on 16 vCPUs (AMD EPYC, Intel Xeon).", "HSE06 single point, 4 runs (169 atoms): 649 to 826 s each on 16 vCPUs (AMD EPYC, Intel Xeon)."]}